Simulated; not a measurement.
{"formula": "SrAgVO4", "space_group": "P2_1/m", "property": "electric field gradients and quadrupole couplings", "method": {"name": "r²SCAN", "program": "dft", "known_error": "In our tests on 74 crystals, 83 quadrupole couplings of various elements lay typically 10% from the measured ones, and within 25% four times in five, though small ones can be far off."}, "notes": ["The gradients are for atoms at rest. Vzz is the tensor's principal value of largest size. A coupling is the size of eQVzz/h, for the isotope's tabulated quadrupole moment Q (Stone, IAEA, INDC(NDS)-0833, 2021). A site's number counts its element's sites in the structure's order.", "The remaining notes are on the crystal's structure and ground state.", "r²SCAN puts Cu's and Ag's filled d levels too high, so such a compound's gap is typically 0.8 to 1.5 eV too narrow, and can close."], "caution": "Some of these results are doubtful; see the notes after them.", "structure": {"cell": {"a": 5.577, "b": 5.825, "c": 7.035, "beta": 113.17}, "sites": [["Ag", "2e", 0.0953, 0.25, 0.4869], ["Sr", "2e", 0.2945, 0.25, 0.0609], ["V", "2e", 0.7223, 0.25, 0.6839], ["O", "2e", 0.4956, 0.25, 0.7967], ["O", "2e", 0.6076, 0.25, 0.4219], ["O", "4f", 0.0729, 0.5194, 0.2211]], "relaxed_in": "r²SCAN", "starting_structure": "a calculated one from the Alexandria database"}, "values": {"sites": {"Ag": {"Vzz_1e21_V_per_m2": -4.92, "asymmetry": 0.0}, "Sr": {"Vzz_1e21_V_per_m2": -8.01, "asymmetry": 0.69, "isotope": "87Sr", "quadrupole_coupling_size_MHz": 59.1, "highest_NQR_line_MHz": 9.46}, "V": {"Vzz_1e21_V_per_m2": -3.92, "asymmetry": 0.52, "Vzz_axis": "along c", "isotope": "51V", "quadrupole_coupling_size_MHz": 4.93, "highest_NQR_line_MHz": 1.03}, "O1": {"Vzz_1e21_V_per_m2": -0.89, "asymmetry": 0.83, "isotope": "17O", "quadrupole_coupling_size_MHz": 0.551, "highest_NQR_line_MHz": 0.15}, "O2": {"Vzz_1e21_V_per_m2": -1.73, "asymmetry": 0.51, "isotope": "17O", "quadrupole_coupling_size_MHz": 1.07, "highest_NQR_line_MHz": 0.307}, "O3": {"Vzz_1e21_V_per_m2": 1.32, "asymmetry": 0.27, "isotope": "17O", "quadrupole_coupling_size_MHz": 0.819, "highest_NQR_line_MHz": 0.242}}}, "ground_state": {"method": "r²SCAN", "program": "dft", "energy_above_hull_meV_per_atom": 66, "magnetic_order": "none"}, "notes_on_the_results": {"notes": ["By Löwdin's projections, V's d orbitals hold 3.32 electrons, and dxy + dx²−y² − (dxz + dyz)/2 − dz² is −0.06, with z along the axis of Vzz. These counts move charge from anions to cations, so they compare only between sites with like neighbours, and to about 0.03 electron. A positive imbalance makes Vzz more positive, but uneven p orbitals, which aren't counted, often outweigh it.", "Where the asymmetry is near 1, Vzz's sign and axis say little."]}, "run_times": {"this_property": ["r²SCAN single point with electric field gradients (14 atoms, 192 k-points): 22 s on 4 vCPUs (AMD EPYC).", "r²SCAN single point (14 atoms, 192 k-points): 28 s on 4 vCPUs (AMD EPYC).", "Together these used 3.3 vCPU-minutes."]}}